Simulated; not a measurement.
{"formula": "La2Mg2Ni15", "space_group": "R-3m", "property": "orbital make-up of the electronic states", "method": {"name": "r²SCAN, with Löwdin's projections of the states", "program": "our DFT code", "known_error": "In our tests on 61 crystals, our DFT code and VASP agreed within 0.05 eV on a centre and 1 point on a share nine times in ten, but another choice of orbitals often changes a share by 10 to 60% of itself, and typically moves a centre by 0.1 eV, or by 0.3 for an early metal's d and 0.7 for a metal's p."}, "notes": ["Our DFT code projects the states on free atoms' orbitals, made orthogonal by Löwdin's method, and our own script averages over energy, so counts and shares are approximate.", "A shell's centre is the mean energy of the middle 80% of its filled states, over all its element's atoms, and its marks are the means around their 10% and 90% points. Its count includes its share of the bonds, so a formally empty shell has one too.", "Energies are from the Fermi level, and states are counted down to −12 eV, or −17 for La 5d. A shell may have gaps between its marks, so its centre is a mean and needn't be a level. Weight in a distant band can pull a mark far out, and the centre too.", "Densities of states are of both spins, and are converged to about 5%, except beside narrow peaks and in dips. Those at the Fermi level are averaged over about 0.1 eV, so beside a steep edge they take in its tail.", "The rest of the states lies in shells that aren't named, such as most elements' outer s, or in no orbital, as between the atoms. Most metals' empty p shells aren't projected on, so their neighbours' counts and shares take in part of that weight.", "The d shell of La is wide enough to take in part of the neighbours' states, so its weight in the filled states and at the Fermi level can be too high.", "The f shell of La is empty in the free atom, so its count is mixed in from other states, and its weight in the filled states and at the Fermi level depends much on the projection.", "The remaining notes are on the crystal's structure and ground state.", "r²SCAN can give a metal moments that are too large, or that the real one lacks, and can choose the wrong order."], "structure": {"cell": {"a": 8.426, "c": 12.297}, "sites": [["La", "6c", 0, 0, 0.3514], ["Mg", "6c", 0, 0, 0.1022], ["Ni", "9d", 0.5, 0, 0.5], ["Ni", "18f", 0.2957, 0, 0], ["Ni", "18h", 0.1656, 0.8344, 0.176]], "relaxed_in": "r²SCAN", "starting_structure": "a calculated one from the Alexandria database"}, "values": {"filled_shells": {"La 5d": {"electrons_per_atom": 2.6, "centre_eV": -2.85, "lower_mark_eV": -5.1, "upper_mark_eV": -0.9}, "La 4f": {"electrons_per_atom": 0.3, "centre_eV": -1.82, "lower_mark_eV": -3.6, "upper_mark_eV": -0.5}, "Ni 3d": {"electrons_per_atom": 8.9, "centre_eV": -1.94, "lower_mark_eV": -3.5, "upper_mark_eV": -0.6}}, "states_at_the_fermi_level_per_eV_per_atom": 0.82, "mean_states_per_eV_per_atom_in_ranges_from_the_fermi_level": {"−1.5 to 0 eV": 1.93, "−0.3 to 0 eV": 0.95, "0 to 0.3 eV": 0.83, "0 to 1.5 eV": 0.58}, "shares_at_the_fermi_level_percent": {"Ni 3d": 82, "La 5d": 4, "La 4f": 1, "the rest": 14}, "states_at_the_fermi_level_per_eV_per_atom_of_its_element": {"La 5d": 0.33, "La 4f": 0.051, "Ni 3d": 0.85}}, "ground_state": {"method": "r²SCAN", "program": "our DFT code", "energy_above_hull_meV_per_atom": 53, "magnetic_order": "ferromagnetic"}, "notes_on_the_results": {"notes": ["Within 1.5 eV of the Fermi level the density of states, per eV and atom and averaged over about 0.1 eV, is highest (2.84) at −0.95 eV. Within 1.5 eV of the Fermi level it is lowest (0.40) at +0.80 eV."]}, "run_times": {"this_property": ["Our DFT code, r²SCAN single point with density of states (19 atoms, 6×6×6 k-mesh, 11×11×11 k-mesh for the density of states, spin-polarised): 97 s on 16 vCPUs (AMD EPYC)."]}}